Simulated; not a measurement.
{"formula": "CaIn3Bi4", "space_group": "C2/m", "property": "Bader charges", "method": {"name": "r²SCAN+rVV10, with Bader's analysis of the density", "program": "our DFT code", "known_error": "In our tests on over 100 crystals, our DFT code's and VASP's mean charges of an element differed by 0.01 e in the median, and by about 0.3 e at most, in perchlorates, where our DFT code's match a calculation with all the electrons."}, "notes": ["Sites are numbered by element in the order of the structure's list, and are given only where an element's atoms differ by 0.05 e or more.", "A Bader charge is not an oxidation state: in a salt it's usually smaller, and in an alloy it also counts how the atoms share the space.", "Our own script averages the atoms' charges, and gives any maximum of the density on a bond between two like atoms of a non-metal or metalloid to those atoms.", "Electrons between the atoms, as in an electride, count as an atom's unless the density has a maximum there.", "The values leave out spin–orbit coupling."], "values": {"mean_charges_e": {"Ca": 1.35, "In": 0.1, "Bi": -0.42}, "charges_of_unlike_sites_e": {"In1": 0.16, "In2": 0.07, "Bi1": -0.29, "Bi2": -0.54}, "mean_basin_volumes_Å3": {"Ca": 15.5, "In": 27.1, "Bi": 34.3}}, "structure": {"cell": {"a": 11.103, "b": 4.735, "c": 9.865, "beta": 115.57}, "sites": [["Ca", "2a", 0, 0, 0], ["In", "2c", 0, 0, 0.5], ["In", "4i", 0.4972, 0, 0.2626], ["Bi", "4i", 0.245, 0, 0.3684], ["Bi", "4i", 0.2538, 0, 0.8818]], "relaxed_in": "r²SCAN+rVV10", "starting_structure": "a calculated one from the Alexandria database"}, "ground_state": {"method": "r²SCAN+rVV10", "program": "our DFT code", "energy_above_hull_meV_per_atom": 101, "magnetic_order": "none"}, "run_times": {"this_property": ["Our DFT code, r²SCAN+rVV10 single point with Bader charges (8 atoms, 400 k-points): 13 s on 16 vCPUs (AMD EPYC)."]}}